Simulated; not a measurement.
{"formula": "LaIrGeSi2", "space_group": "I4mm", "property": "optical response and colour of a metal", "method": {"name": "r²SCAN", "program": "dft", "known_error": "In our tests on 21 metals, its reflectance near 633 nm missed the measured one by 4 percentage points in the median, but by 19 to 28 in copper, TiN and AuAl₂, and in an earlier test by 38 in VN."}, "notes": ["The spectrum is that of independent particles, without local fields or spin–orbit coupling. The free electrons' damping isn't calculated, but taken as 0.1 eV. The transitions between bands are smeared by 0.1 eV, and their lifetimes, which would smooth peaks and dips, are left out.", "A reflectance is a flat surface's at normal incidence, and the colour is that of its mirror reflection in daylight. They and ε are means over polarisations. The film is free-standing and has that mean ε, and the sunlight is AM1.5G. The sphere is far smaller than the wavelength, and a value for a range is a mean over photon energy.", "r²SCAN misplaces the f levels of La, so the transitions from or to them are unreliable.", "The lowest plasmon is taken as the first energy at which ε₁ rises through zero with an ε₂ under 2, or under 5 if that zero is sharp. The strongest peak of energy loss can lie far higher. Over 8 eV ε₁ often grazes zero, so the plasmon can be many eV wide, and another zero could have counted. Its energy hasn't been tested against measurement."], "values": {"unscreened_plasma_energy_of_free_electrons_eV": 3.65, "polarisation_of_plasmon_and_onset": "none, as they are those of the mean ε", "lowest_plasmon_eV": 16.28, "interband_onset_eV": null, "reflectance_percent": {"450 nm": 49, "550 nm": 50, "633 nm": 55, "650 nm": 55}, "permittivity_at_633_nm": {"ε1": 0.36, "ε2": 22}, "interband_ε2": {"0.5 eV": 27, "0.75 eV": 30, "1 eV": 34, "1.25 eV": 21, "1.5 eV": 31, "2 eV": 20, "3 eV": 17, "5 eV": 9.5}, "colour_CIELAB": {"L*": 77, "a*": 3, "b*": 2, "C*": 4}, "sunlight_absorbed_by_an_opaque_piece_percent": 46, "daylight_through_a_10_nm_film_percent": 24, "width_of_hyperbolic_range_eV": 0.0, "absorption_of_a_small_sphere_in_water_um2_per_um3": {"400 to 700 nm": 12, "700 to 1350 nm": 4.5}, "mean_interband_ε2_from_800_to_2500_nm": 28}, "structure": {"cell": {"a": 4.326, "c": 10.031}, "sites": [["La", "2a", 0, 0, 0], ["Ir", "2a", 0, 0, 0.3363], ["Ge", "2a", 0, 0, 0.5823], ["Si", "4b", 0, 0.5, 0.2375]], "relaxed_in": "r²SCAN", "starting_structure": "a calculated one from the Open Quantum Materials Database"}, "ground_state": {"method": "r²SCAN", "program": "dft", "energy_above_hull_meV_per_atom": 0, "magnetic_order": "none"}, "notes_on_the_results": {"notes": ["The free electrons' plasma energy is 3.65 eV (3.6 across c and 3.7 along c). The mean ε₁ first rises through zero at 0.60 eV, but with an ε₂ of 32 that is too damped to count as a plasmon. The lowest zero that is sharp, or has little loss, is the plasmon at 16.28 eV.", "Up to 8 eV, the mean ε₂ of the transitions between bands has local peaks of 36 at 0.9 eV and 32 at 1.6 eV. It is already over 1 at 0.3 eV, the lowest energy that is looked at, so no onset is given. A clear window, in which it stays under 1 just above the plasmon, is looked for only where the plasmon lies under 5 eV.", "At 633 nm, by axis, ε is −4.8 + 25i across c and 11 + 15i along c. Depending on the polarisation, it reflects 61% across c and 44% along c, a contrast of 17 points.", "The absorption of a small sphere of it in water has no strong, clear peak between 0.5 and 5 eV, but rises to 54 μm² per μm³ by 5 eV. The sphere's plasmon needs ε₁ near −3.5 and a small ε₂.", "From 1.69 eV to 2.29 eV, ε₁ is negative for one polarisation and positive for another, and that is the widest of several such stretches. But to count as hyperbolic it has to be larger in size than ε₂ in both, and no such range is 0.05 eV wide. Within that stretch it comes nearest at 2.00 eV, where ε is −4.7 + 23i across c and 11 + 15i along c."]}, "run_times": {"this_property": ["r²SCAN single point with independent-particle optics (5 atoms, 600 k-points, 45 empty bands): 6.0 min on 4 vCPUs (AMD EPYC)."]}}